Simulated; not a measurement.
{"formula": "Nb3Br8", "space_group": "R-3m", "property": "relaxed structure and ground state", "method": {"name": "r²SCAN+rVV10", "program": "dft", "in_general": "The crystal is relaxed with density functional theory in a plane-wave PAW code, using r²SCAN+rVV10, with spin. That is r²SCAN, a meta-GGA functional, with the nonlocal rVV10 term for dispersion forces. DFT starts from a learned potential's guess (PET-MAD or PET-OMat) where that lies near the starting structure, and from the starting structure too where the guess goes far. A few collinear magnetic orders are tried wherever a moment survives, and the relaxation keeps the starting symmetry unless such an order lowers it. All this is at 0 K, for perfectly ordered crystals, without zero-point energy, spin–orbit coupling or a Hubbard U."}, "structure": {"cell": {"a": 7.087, "c": 39.099}, "sites": [["Nb", "18h", 0.1343, 0.8657, 0.4154], ["Br", "6c", 0, 0, 0.2151], ["Br", "6c", 0, 0, 0.3648], ["Br", "18h", 0.1636, 0.8364, 0.9546], ["Br", "18h", 0.1666, 0.8334, 0.5398]], "relaxed_in": "r²SCAN+rVV10", "starting_structure": "a measured one from the Crystallography Open Database", "before_relaxation": {"space_group": "R-3m", "cell": {"a": 7.08, "c": 38.975}, "sites": [["Nb", "18h", 0.1357, 0.8643, 0.4159], ["Br", "6c", 0, 0, 0.2152], ["Br", "6c", 0, 0, 0.3648], ["Br", "18h", 0.163, 0.837, 0.9545], ["Br", "18h", 0.1663, 0.8337, 0.5398]]}}, "values": {"volume_Å3_per_atom": 25.77, "density_g_per_cm3": 5.38, "formation_energy_eV_per_atom": -1.123, "cohesive_energy_eV_per_atom": 4.05, "band_gap_eV": 0.58, "least_direct_gap_eV": 0.63, "magnetic_order": "antiferromagnetic", "net_spin_moment_μB_per_formula_unit": 0.0, "largest_atomic_spin_moment_μB": 0.17}, "measured": ["Measured at an unlisted temperature: a = 7.080 Å and c = 38.975 Å (Journal of the Less-Common Metals 11, 31, 1966; COD 1539108). The relaxed volume is 0.5% larger. In the measured cell, the relaxed fractional coordinates put every atom within 0.03 Å of its measured place."], "notes_on_the_results": {"notes": ["Relaxed Nb₃Br₈: space group R-3m, 22 atoms in the primitive cell, 25.77 Å³ per atom, 5.38 g/cm³", "Neighbours: Nb has 6 Br at 2.57 to 2.82 Å and 2 Nb at 2.86 Å [NbBr₆ octahedron, angles 79 to 112°]. Br1 has 3 Nb at 2.82 Å. Br2 has 3 Nb at 2.58 Å. Br3 has 2 Nb at 2.70 Å (103° apart). Br4 has 2 Nb at 2.57 Å (68° apart).", "The strongest bonds, judged by their lengths, form layers, and the shortest contact between those is Br–Br at 3.66 Å.", "Formation energy: −1.123 eV per atom, from bcc Nb (space group Im-3m) and solid Br₂ (space group Cmce).", "Magnetism: antiferromagnetic, with no net moment. Spins are parallel out to 6.18 Å, and opposed in all of the Nb–Nb pairs at 6.47 Å and in all at 6.82 Å. The spins form alternating (001) layers, 6.4 to 6.6 Å apart. The moments within atomic spheres, whose radii are about 0.4 of each atom's shortest bond and so grow with it, are Nb ±0.17 μB.", "This is the lowest state found from 17 collinear starts. On the structure relaxed from parallel spins, rougher runs with fewer k-points give the states these energies in meV per Nb, by the share of Nb–Nb pairs that are opposed: this order (none at 4.23 Å, all at 6.46 Å and all at 6.89 Å), −11.5; none at 4.23 Å, none at 6.46 Å and all at 6.89 Å, −11.1; 2/3 at 4.23 Å, 2/3 at 6.46 Å and all at 6.89 Å, −10.2; none at 4.23 Å, all at 6.46 Å and none at 6.89 Å, −0.4; parallel, 0. With each relaxed and with the full k-points, this state lies 12.2 meV per Nb below parallel spins. The list leaves out further states, from +1.1 up.", "Band gap (r²SCAN+rVV10): 0.58 eV, indirect, from the zone-boundary point k = (0, 0, 1.5) to the zone-boundary point k = (0.5, 0, 0.5). The least direct gap is 0.63 eV, at the zone-boundary point k = (0, 0, 1.5). Here k is in the reciprocal axes of the conventional cell."]}, "run_times": {"this_calculation": ["r²SCAN+rVV10 single point, 18 runs (spin-polarised): from 6 s (44 atoms, 16 k-points, light settings) to 35 s (44 atoms, 18 k-points, light settings) on 16 vCPUs, summing to 4.3 min.", "r²SCAN+rVV10 single point, 3 runs (22 atoms, 25 k-points, light settings): from 9 s to 20 s (spin-polarised) on 4 vCPUs (AMD EPYC), summing to 43 s.", "r²SCAN+rVV10 relaxation, 3 runs (22 atoms, spin-polarised): from 16 s (81 k-points, 2 steps) to 31 s (32 k-points, 7 steps) on 16 vCPUs, summing to 70 s.", "r²SCAN+rVV10 single point with band energies, 2 runs (22 atoms, 81 k-points, spin-polarised): 29 s (bands at 48 k-points) and 53 s (bands at 28 k-points) on 16 vCPUs (AMD EPYC).", "Together these used 1.9 vCPU-hours."]}}